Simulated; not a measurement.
{"formula": "Sc2NiAl", "space_group": "Pmm2", "property": "optical response and colour of a metal", "method": {"name": "r²SCAN", "program": "dft", "known_error": "In our tests on 21 metals, its reflectance near 633 nm missed the measured one by 4 percentage points in the median, but by 19 to 28 in copper, TiN and AuAl₂, and in an earlier test by 38 in VN."}, "notes": ["The spectrum is that of independent particles, without local fields or spin–orbit coupling. The free electrons' damping isn't calculated, but taken as 0.1 eV. The transitions between bands are smeared by 0.1 eV, and their lifetimes, which would smooth peaks and dips, are left out.", "A reflectance is a flat surface's at normal incidence, and the colour is that of its mirror reflection in daylight. They and ε are means over polarisations. The film is free-standing and has that mean ε, and the sunlight is AM1.5G. The sphere is far smaller than the wavelength, and a value for a range is a mean over photon energy. The dip is the lowest clear local minimum from 390 to 750 nm, and its place is only rough.", "The lowest plasmon is taken as the first energy at which ε₁ rises through zero with an ε₂ under 2, or under 5 if that zero is sharp. The strongest peak of energy loss can lie far higher. Over 8 eV ε₁ often grazes zero, so the plasmon can be many eV wide, and another zero could have counted. Its energy hasn't been tested against measurement."], "caution": "The crystal's structure or ground state is in some doubt; see the notes after the results.", "values": {"unscreened_plasma_energy_of_free_electrons_eV": 3.57, "least_unscreened_plasma_energy_over_polarisations_eV": 2.2, "polarisation_of_plasmon_and_onset": "along a", "lowest_plasmon_eV": 13.94, "interband_onset_eV": null, "reflectance_percent": {"450 nm": 52, "550 nm": 47, "633 nm": 45, "650 nm": 45}, "permittivity_at_633_nm": {"ε1": 4.4, "ε2": 15}, "dip_in_reflectance": {"wavelength_nm": 630, "reflectance_percent": 45}, "interband_ε2": {"0.5 eV": 49, "0.75 eV": 37, "1 eV": 19, "1.25 eV": 18, "1.5 eV": 21, "2 eV": 15, "3 eV": 15, "5 eV": 6.5}, "colour_CIELAB": {"L*": 74, "a*": -1, "b*": -4, "C*": 4}, "sunlight_absorbed_by_an_opaque_piece_percent": 46, "daylight_through_a_10_nm_film_percent": 26, "width_of_hyperbolic_range_eV": 0.0, "absorption_of_a_small_sphere_in_water_um2_per_um3": {"400 to 700 nm": 14, "700 to 1350 nm": 7.1}, "mean_interband_ε2_from_800_to_2500_nm": 28}, "structure": {"cell": {"a": 3.259, "b": 4.531, "c": 4.801}, "sites": [["Sc", "1a", 0, 0, 0], ["Sc", "1b", 0, 0.5, 0.4476], ["Ni", "1c", 0.5, 0, 0.5704], ["Al", "1d", 0.5, 0.5, 0.9204]], "relaxed_in": "r²SCAN", "starting_structure": "a calculated one from the Alexandria database"}, "ground_state": {"method": "r²SCAN", "program": "dft", "energy_above_hull_meV_per_atom": 90, "magnetic_order": "none"}, "notes_on_the_results": {"notes": ["The free electrons' plasma energy is 3.57 eV (4.7 along a, 3.3 along b and 2.2 along c). The plasmon is given for light polarised along a, where the crystal conducts best. That polarisation's ε₁ first rises through zero at 1.24 eV, but with an ε₂ of 13 that is too damped to count as a plasmon. The lowest zero that is sharp, or has little loss, is the plasmon at 13.94 eV.", "Up to 8 eV, the mean ε₂ of the transitions between bands has a local peak of 18 at 2.5 eV. For light polarised along a, the ε₂ of the transitions between bands is already over 1 at 0.3 eV, the lowest energy that is looked at, so no onset is given. A clear window, in which it stays under 1 just above the plasmon, is looked for only where the plasmon lies under 5 eV.", "At 633 nm, depending on the polarisation, it reflects 42% along a, 45% along b and 47% along c, a contrast of 5 points.", "The absorption of a small sphere of it in water has no strong, clear peak between 0.5 and 5 eV, but rises to 76 μm² per μm³ by 5 eV. The sphere's plasmon needs ε₁ near −3.5 and a small ε₂.", "From 2.58 eV to 3.00 eV, ε₁ is negative for one polarisation and positive for another, and that is the widest of several such stretches. But to count as hyperbolic it has to be larger in size than ε₂ in both, and no such range is 0.05 eV wide. Within that stretch it comes nearest at 2.78 eV, where ε is 3.5 + 16i along a, −3.4 + 16i along b and −1.8 + 17i along c.", "The remaining notes are on the crystal's structure and ground state.", "Another structure of this formula, one from Alexandria in space group P4/mmm, lies 46 meV per atom below the crystal."]}, "run_times": {"this_property": ["r²SCAN single point with independent-particle optics (4 atoms, 840 k-points, 420-point k-mesh for the optics, 60 bands, k·p interpolation between the k-points): 47 s on 4 vCPUs (Intel Xeon)."]}}